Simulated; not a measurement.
{"formula": "Nb2Te3", "space_group": "C2/m", "property": "vacancy", "of": {"defect": "Nb vacancy", "site": ["Nb", "4i", 0.1684, 0, 0.3836], "charge": 0}, "method": {"name": "r²SCAN+rVV10 supercell, relaxed in a fixed cell", "program": "dft", "known_error": "In 25 pure metals the vacancy's energy was 0.3 eV from the measured one on average and up to 1.1 eV off; no alloy or metallic compound was checked, and of magnetic compounds only two oxides, whose O vacancies were 0.3 and 0.9 eV too high."}, "notes": ["It is in a supercell of 50 atoms that repeats every 10.5 Å.", "In the compound the chemical potential of Nb is at most its element's, and wherever it is lower, the vacancy costs less by as much.", "An element's sites are numbered in the order in which the structure lists them.", "The values leave out spin–orbit coupling."], "values": {"formation_energy_with_its_atom_put_in_its_element_eV": 1.41, "the_same_with_no_atom_moved_eV": 1.87, "element_as": "bcc Nb (space group Im-3m)", "change_of_net_moment_muB": 0.0}, "structure": {"cell": {"a": 15.151, "b": 3.696, "c": 10.544, "beta": 122.94}, "sites": [["Nb", "4i", 0.1684, 0, 0.3836], ["Nb", "4i", 0.2565, 0, 0.1267], ["Te", "4i", 0.09, 0, 0.8247], ["Te", "4i", 0.3727, 0, 0.4579], ["Te", "4i", 0.376, 0, 0.8478]], "relaxed_in": "r²SCAN+rVV10", "starting_structure": "a calculated one from the Materials Project"}, "ground_state": {"method": "r²SCAN+rVV10", "program": "dft", "energy_above_hull_meV_per_atom": 19, "magnetic_order": "none"}, "notes_on_the_results": {"notes": ["Of the sites that DFT relaxed, the cheapest is Nb1.", "Relaxing moves the nearest atoms: 6 Te by between 0.25 Å inwards and 0.05 Å outwards; 2 Nb by 0.16 Å outwards on average.", "A learned potential (PET-OMat) gave DFT its first guesses, and found no other low minimum by pushing the atoms around this vacancy. Also relaxed: Nb2, 0.51 eV higher (its largest move is Te's 0.26 Å). That comparison is only on the relaxation's coarser k-points."]}, "run_times": {"this_property": ["The learned potential PET-OMat, relaxations of a supercell with a vacancy (49 atoms, 2 defect positions): 30 s on 16 vCPUs (Intel Xeon).", "r²SCAN+rVV10 relaxation in a fixed cell, 3 runs (16 k-points): from 48 s (49 atoms, 5 steps) to 71 s (50 atoms, 7 steps) on 16 vCPUs (AMD EPYC), summing to 3.0 min.", "r²SCAN+rVV10 single point, 8 runs: from 27 s (49 atoms, 16 k-points) to 2.5 min (49 atoms, 120 k-points) on 16 vCPUs (AMD EPYC), summing to 9.9 min.", "r²SCAN+rVV10 single point (10 atoms, 80 k-points): 14 s on 4 vCPUs (AMD EPYC).", "Together these used 3.6 vCPU-hours.", "Its runs, timed or not, include those on the perfect crystal, but not any shared ones behind its element's energy."]}}